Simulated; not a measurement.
{"material": "amorphous Si₇₁Ca₁₉B₁₀ oxynitride with 71% N", "nominal_atomic_percent": {"B": 4.35, "Ca": 8.26, "N": 40.12, "O": 16.39, "Si": 30.88}, "how_its_cells_were_made": "The learned potential PET-MAD-S 1.6 cooled 6 melts of about 100 atoms (starting temperature 3600 to 4400 K) at 99 to 120 K/ps, with its pressure corrected to DFT's, to 45% of their starting temperature, and then to 300 K in a few ps. VASP, in r²SCAN+rVV10 without spin, then relaxed each glass's atoms and volume at 0 K. Springs kept the hot anions from pairing. So fast a quench leaves more disorder than a real glass has, and the composition may really crystallise or unmix.", "caution": "Some of these results are doubtful; see the notes after them.", "cell": "Number 6 of 6. One cell's values scatter about the glass's.", "atoms_in_the_cell": {"B": 4, "Ca": 8, "N": 40, "O": 16, "Si": 31}, "structure": {"method": "A learned potential's quench, last relaxed in r²SCAN+rVV10 by our DFT code.", "cubic_cell_side_angstrom": 10.655, "positions_angstrom": {"B": [[5.37, 5.89, 2.93], [10.1, 6.08, 10.27], [9.06, 4.27, 4.85], [4.44, 3.97, 4.31]], "Ca": [[10.32, 6.72, 6.47], [10.23, 2.06, 2.92], [2.79, 4.28, 1.65], [2.39, 10.33, 1.35], [8.75, 9.0, 0.51], [3.01, 5.91, 5.61], [2.75, 10.45, 8.38], [6.75, 6.12, 5.65]], "N": [[8.72, 5.59, 10.27], [3.28, 3.55, 5.3], [1.43, 4.93, 7.33], [10.42, 8.58, 5.02], [10.18, 9.75, 9.44], [4.03, 9.43, 2.84], [6.01, 5.55, 9.6], [9.65, 3.22, 0.83], [1.7, 2.87, 0.17], [3.23, 6.16, 9.34], [4.54, 9.01, 8.4], [4.92, 5.29, 4.17], [0.88, 8.67, 2.25], [8.8, 7.6, 2.56], [8.08, 6.5, 7.68], [9.86, 0.36, 4.93], [9.14, 5.61, 4.72], [3.62, 0.92, 10.22], [6.25, 1.17, 0.84], [7.19, 8.63, 9.39], [0.54, 5.2, 10.01], [10.52, 2.96, 8.73], [0.81, 10.36, 7.14], [10.47, 7.4, 0.09], [5.55, 2.25, 6.31], [9.04, 1.22, 7.36], [3.89, 0.77, 4.86], [8.94, 2.97, 4.92], [5.94, 7.23, 2.95], [4.72, 8.16, 0.39], [7.72, 3.68, 8.18], [2.16, 8.8, 10.14], [2.69, 2.52, 8.01], [4.89, 4.17, 7.67], [4.68, 2.78, 3.54], [1.9, 9.78, 4.48], [7.08, 3.63, 0.61], [4.42, 3.32, 10.57], [8.84, 9.21, 7.02], [6.74, 9.41, 2.03]], "O": [[7.65, 8.98, 4.53], [0.88, 7.32, 8.35], [8.35, 4.98, 2.4], [8.36, 1.07, 1.92], [5.07, 5.27, 1.67], [0.17, 5.9, 2.34], [4.69, 6.63, 7.13], [6.54, 0.85, 3.83], [1.89, 2.19, 3.16], [6.49, 8.27, 6.65], [2.39, 6.66, 1.14], [0.55, 2.51, 6.16], [5.88, 1.82, 8.91], [8.42, 1.54, 9.84], [4.11, 8.74, 5.62], [1.69, 6.97, 4.39]], "Si": [[0.82, 7.2, 1.5], [5.41, 1.62, 4.7], [0.25, 3.5, 10.32], [4.91, 8.3, 6.97], [5.19, 8.56, 2.05], [7.71, 8.19, 7.82], [6.82, 0.44, 2.26], [9.92, 10.33, 7.88], [8.92, 2.41, 8.55], [9.33, 6.12, 3.05], [6.19, 2.95, 7.78], [5.63, 4.47, 0.3], [3.12, 2.16, 4.16], [8.51, 4.47, 0.89], [0.6, 8.47, 9.6], [5.58, 8.69, 9.65], [8.99, 9.45, 5.3], [0.64, 10.09, 5.53], [1.07, 8.36, 3.88], [3.15, 7.5, 10.54], [2.97, 2.47, 9.85], [9.71, 1.79, 5.9], [1.1, 3.25, 7.52], [7.68, 5.38, 8.9], [7.39, 8.21, 3.1], [7.82, 2.05, 0.6], [3.92, 3.04, 6.82], [4.66, 5.63, 8.52], [5.12, 1.66, 10.37], [3.58, 9.79, 4.42], [1.57, 5.83, 8.75]]}}, "density": {"method": "The volume that VASP's r²SCAN+rVV10 gave after the learned potential's quench.", "known_error": "It was 4% from the measured density (root mean square) in 45 oxide glasses and dense films.", "g_per_cm3": 2.81}, "thermal_conductivity": {"method": "Calculated by the harmonic theory of Allen and Feldman, in r²SCAN+rVV10 without spin, by our plane-wave PAW DFT code. That relaxed the cell's atoms again at its volume, to 0.003 eV/Å, and found its force constants by perturbation theory, at 500 eV and Γ. They were interpolated to 4×4×4 wavevectors, with the long-ranged forces of the Born charges. A mode's diffusivity sums its couplings to the others by the heat flux, and we gave that sum's delta function a Gaussian's standard deviation of 1.7 meV, which is four spacings of the lower half of the modes. The modes have Bose–Einstein statistics, and the structure is frozen at every temperature. Anharmonicity, the long free paths of sound waves, any electrons' heat and a film's interfaces are left out.", "known_error": "It usually reads low, and it failed its check on films. For about 55 bulk oxide glasses at room temperature, it gave a median 0.8 of the measured value, and 0.65 to 1.1 for eight in ten. About a quarter of those were measured as diffusivities, which we multiplied by our own heat capacities. For 19 oxide and nitride films the median was 0.8 too, but that range was 0.5 to 1.6, and it predicted the changes between one laboratory's films no better than assuming none. In–Zn and In–Ga–Zn oxides read 0.45 to 0.75, and no oxide of Hf or Zr could be checked. Other temperatures are nearly unchecked, and the cold values can be much lower still, as Si₃N₄'s was at 100 K.", "at_300_k_w_per_m_k": 1.0, "along_x_y_and_z_at_300_k_w_per_m_k": [1.08, 0.882, 1.04], "by_temperature_w_per_m_k": {"100 K": 0.418, "150 K": 0.634, "200 K": 0.794, "250 K": 0.912, "300 K": 1.0, "400 K": 1.12, "500 K": 1.2, "600 K": 1.25}}, "dielectric_response": {"method": "Perturbation theory in r²SCAN+rVV10 by our DFT code, on a shifted 2×2×2 mesh, with the ions' part from the harmonic modes at Γ. One soft mode can dominate that part in a cell.", "known_error": "These weren't themselves checked against measurements. In 356 oxide cells both constants were a median 2% above those of a method in VASP, whose static constant erred by about 25% against measured oxides. That one was 1.6 to 1.8 times too high for five of nine films with much La or Zr, and only 0.4 to 0.6 of the four highest measured constants, those of Nb₂O₅, SrTa₂O₆, LaLuO₃ and a bismuth borate.", "electronic_dielectric_constant": 3.53, "static_dielectric_constant": 9.32, "mean_born_charges_e": {"B": 1.94, "Ca": 2.43, "N": -2.3, "O": -1.98, "Si": 3.12}}, "notes_on_the_results": {"caution": ["In this cell, as last relaxed in r²SCAN+rVV10 by our DFT code, boron has only two neighbours within 2 Å at 1 of 4 sites. The learned potential's fast quench often leaves such atoms, which a real glass needn't have. In r²SCAN+rVV10, cells with them typically have a harmonic mode at 1,800 to 2,100 cm⁻¹, which cells without them lack."]}, "run_times": ["r²SCAN+rVV10 relaxation, perturbation theory with a field and Allen–Feldman sums in our DFT code (99 atoms): 354 s on 16 vCPUs (AMD EPYC)."]}